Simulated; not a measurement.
{"formula": "TiVPd", "space_group": "P4/nmm", "property": "magnetic ground state among collinear orders", "method": {"name": "r²SCAN", "program": "dft", "known_error": "On metals of V to Ni other than oxides and halides in our tests, it told rightly whether a magnet has a net moment or is an antiferromagnet in 82 of 96, made strong magnets' net moments 14% too large on average, and gave moments to 13 of 22 that have no magnetic order. Its competing phases and elements may have used any of our builds. Put on one zero, their energies agreed within 0.13 meV per atom in nine of ten, but about one magnetic run in fifty ended in another state."}, "notes": ["The moments are spins alone, and a site's is that within a sphere whose radius is about 0.4 of its atom's shortest bond.", "Plain r²SCAN's moments in the antiferromagnetic metals that we tested were about right where the measured ones are large, but 1 to 2 μB too high where those are about 2 μB or less. Plain r²SCAN also gives moments, small or large, to many metals that have no magnetic order."], "caution": "Some of these results are doubtful; see the notes after them.", "values": {"magnetic_order": "antiferromagnetic", "kind_of_order_is_decided_in_this_method": true, "net_moment_μB_per_formula_unit": 0.0, "site_moments_μB": {"Ti": [0.11, -0.11], "V": [0.71, -0.71]}, "list_of_orders": [{"order": "the ground state's order (spins opposed in half of the V–V pairs at 2.53 Å)", "energy_meV_per_magnetic_atom": -12.2}, {"order": "no moments", "energy_meV_per_magnetic_atom": 0}]}, "structure": {"origin_choice": 2, "cell": {"a": 3.18, "c": 8.889}, "sites": [["Ti", "2c", 0.25, 0.25, 0.247], ["V", "2c", 0.25, 0.25, 0.5677], ["Pd", "2c", 0.25, 0.25, 0.9003]], "relaxed_in": "r²SCAN", "starting_structure": "a calculated one from the Alexandria database"}, "ground_state": {"method": "r²SCAN", "program": "dft", "energy_above_hull_meV_per_atom": 12}, "notes_on_the_results": {"notes": ["By their coarse meshes of k-points, the list's energies can be several meV off.", "Spins are opposed in half of the V–V pairs at 2.55 Å and in all at 3.18 Å. The spins form alternating (110) layers, 2.2 Å apart. Only some starts reach its moments, and DFT often gives such a metal moments that the real one lacks, so this one's may not be real.", "This is the lowest state found from nine collinear starts. The list's distances and energies, per V, are from rougher runs with fewer k-points, on the structure relaxed from parallel spins. With the two compared states relaxed and with the full k-points, this state lies 14.4 meV per V below the state without moments."]}}